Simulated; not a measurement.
{"formula": "KRhHCl6", "space_group": "P1", "property": "band gap", "method": {"name": "HSE06, without phonons or spin–orbit coupling", "program": "dft", "known_error": "In our one test on a magnet of a 4d or 5d metal HSE06's gap was about 2 eV wider than the measured one, and in 44 magnetic insulators of 3d metals it missed by 0.7 eV on average."}, "notes": ["Whether the gap is direct is judged in the zone of the magnetic cell, which is twice as large as the crystal's primitive cell and folds its bands.", "An atomic sphere holds only a third to three quarters of a 4d or 5d ion's spin.", "The remaining notes are on the crystal's structure and ground state.", "r²SCAN+rVV10 can choose the wrong magnetic order, or give one to a crystal that really has none."], "caution": "The crystal's structure or ground state is in some doubt; see the notes after the results.", "values": {"band_gap_eV": 1.25, "gap_type": "indirect, but nearly direct", "least_direct_gap_eV": 1.27, "sizes_of_the_largest_moments_within_atomic_spheres_μB": {"Rh": 0.57}}, "structure": {"cell": {"a": 6.034, "b": 6.257, "c": 6.411, "alpha": 96.79, "beta": 98.31, "gamma": 114.46}, "sites": [["K", "1a", 0, 0, 0], ["Rh", "1a", 0.8758, 0.381, 0.4809], ["H", "1a", 0.4097, 0.4158, 0.4901], ["Cl", "1a", 0.0569, 0.5499, 0.2108], ["Cl", "1a", 0.1178, 0.1726, 0.505], ["Cl", "1a", 0.191, 0.6896, 0.7362], ["Cl", "1a", 0.5675, 0.0683, 0.2181], ["Cl", "1a", 0.6324, 0.5983, 0.4669], ["Cl", "1a", 0.6865, 0.2109, 0.743]], "relaxed_in": "r²SCAN+rVV10", "starting_structure": "a calculated one from the Alexandria database"}, "ground_state": {"method": "r²SCAN+rVV10", "program": "dft", "energy_above_hull_meV_per_atom": 71, "band_gap_eV": 0.36, "magnetic_order": "antiferromagnetic"}, "notes_on_the_results": {"notes": ["The remaining notes are on the crystal's structure and ground state.", "The ground state leaves out spin–orbit coupling, which is strong on Rh, and can change or remove the moments, and with them the order and any gap."]}, "run_times": {"this_property": ["HSE06 single point with band energies (18 atoms, 18 k-points, bands at 7 k-points, spin-polarised): 1.9 min on 16 vCPUs (Intel Xeon)."]}}